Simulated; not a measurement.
{"formula": "Tl3ScSb2Se6", "space_group": "C2/m", "property": "Mössbauer parameters", "of": {"nucleus": "121Sb"}, "method": {"name": "r²SCAN+rVV10", "program": "dft", "known_error": "In our tests its isomer shifts missed 16 measured ones by 0.5 mm/s on average, and its quadrupole couplings missed 83 measured ones of various elements, three of them Sb's, by 10% in the median."}, "notes": ["The parameters are for atoms at rest. Velocities are for the γ ray of 37.13 keV. The coupling is eQVzz, for the ground level's tabulated quadrupole moment Q of −543 mb (Stone, IAEA, INDC(NDS)-0833, 2021).", "The isomer shift is against InSb, from the density at the nucleus by a straight line that is fitted to the measured shifts of 16 sites. In our tests that line put InSb itself at +0.47 mm/s, and not at zero. How well it ranks similar crystals hasn't been tested.", "Spin–orbit coupling is left out, which can move the gradients at and beside Tl and Sb. In our tests it moved some heavy elements' by next to nothing, and Bi's in Bi₂Se₃ by over half.", "The remaining notes are on the crystal's structure and ground state.", "Without spin–orbit coupling, a narrow gap in r²SCAN+rVV10 of a compound of Sb, Te, Hg or Tl can be too wide as well as too narrow.", "With spin–orbit coupling a gap in r²SCAN+rVV10 is usually too narrow, so it needn't be nearer the real one than the gap without."], "values": {"sites": {"Sb": {"isomer_shift_mm_per_s": -7.73, "quadrupole_coupling_mm_per_s": 0.59, "Vzz_1e21_V_per_m2": -1.35, "asymmetry": 0.06, "Vzz_axis": "at 57° to its shortest bond (to Se)"}}}, "structure": {"cell": {"a": 7.092, "b": 12.274, "c": 7.919, "beta": 107.35}, "sites": [["Tl", "2a", 0, 0, 0], ["Tl", "4g", 0, 0.3309, 0], ["Sc", "2d", 0, 0.5, 0.5], ["Sb", "4h", 0, 0.1665, 0.5], ["Se", "4i", 0.2491, 0, 0.7058], ["Se", "8j", 0.2277, 0.3401, 0.7041]], "relaxed_in": "r²SCAN+rVV10", "starting_structure": "a calculated one from the Alexandria database"}, "ground_state": {"method": "r²SCAN+rVV10", "program": "dft", "energy_above_hull_meV_per_atom": 1, "magnetic_order": "none"}, "notes_on_the_results": {"notes": ["By Löwdin's projections, Sb's valence shell holds 1.93 s and 2.39 p electrons, of which the p orbital along the axis of Vzz holds 0.80 electrons, and the two across it 0.79 each on average. These counts move charge from anions to cations, so they compare only between sites with like neighbours, and to about 0.03 electron. In our tests an imbalance of under 0.2 electron followed the gradient poorly. In a few test crystals an s electron was worth about −19 mm/s of shift, and a p electron +1."]}, "run_times": {"this_property": ["r²SCAN+rVV10 single point with electric field gradients (12 atoms, 135 k-points): 14 s on 16 vCPUs (Intel Xeon).", "r²SCAN+rVV10 single point (12 atoms, 135 k-points): 22 s on 16 vCPUs (Intel Xeon).", "Together these used 9.6 vCPU-minutes."]}}